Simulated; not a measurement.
{"formula": "TeO2", "space_group": "Pmc2_1", "property": "large polarons", "method": {"name": "r²SCAN+rVV10, by Fröhlich's model and Feynman's solution of it, from the band masses, the Born charges and the vibrations at Γ, with the response to a field in r²SCAN", "program": "dft", "known_error": "In our tests on six simple semiconductors and halides, the electrons' coupling lay within 20% of the value that follows from measurements in five (listed by Devreese, arXiv:cond-mat/0004497) and was half of it in CuCl (whose measured phonon we took from memory), and holes, edges of d or f bands and compounds of Pb, Bi or Po weren't tested."}, "notes": ["Spin–orbit coupling is left out. Where an edge is made of the levels of Te, other than s levels, it can change that carrier's mass severalfold, and the other values change with the mass.", "Masses are in electron masses, at the polar phonons' energy from each band edge, and α is the Fröhlich coupling. The model leaves out short-range forces, which can trap a carrier whatever its α.", "Here k is in the reciprocal vectors of the cell that is given.", "The remaining notes are on the crystal's structure and ground state.", "The gap in r²SCAN+rVV10 is typically 20 to 30% too narrow, by our tests."], "caution": "Some of these results are doubtful; see the notes after them.", "values": {"electron_frohlich_coupling": null, "electron_polaron_binding_meV": null, "electron_polaron_mass_m_e": null, "hole_frohlich_coupling": null, "hole_polaron_binding_meV": null, "hole_polaron_mass_m_e": null, "mean_longitudinal_polar_phonon_meV": null}, "structure": {"cell": {"a": 5.342, "b": 4.349, "c": 7.773}, "sites": [["Te", "2a", 0, 0.1172, 0], ["Te", "2b", 0.5, 0.2818, 0.3622], ["O", "2a", 0, 0.2174, 0.2323], ["O", "2b", 0.5, 0.3068, 0.921], ["O", "4c", 0.2494, 0.2017, 0.5375]], "relaxed_in": "r²SCAN+rVV10", "starting_structure": "a calculated one from the Alexandria database"}, "ground_state": {"method": "r²SCAN+rVV10", "program": "dft", "energy_above_hull_meV_per_atom": 41, "magnetic_order": "none"}, "notes_on_the_results": {"notes": ["A vibration at Γ is imaginary, at 45i cm⁻¹, so the crystal would distort. That vibration's kinetic energy is 71% Te and 29% O.", "ε∞ is 4.78. What follows is for the undistorted crystal, and leaves out any vibration that stays imaginary with the long wave's own field. By the others, 1/ε∞ − 1/ε₀, as a mean over directions, is 0.137. The longitudinal polar modes that screen most lie between 30 and 96 meV. One mean stands for them only roughly. Of all this, only ε∞ counts as a value.", "Electrons, at the zone-boundary point k = (0.5, 0, 0): the conductivity mass is 0.98, and α uses ⟨√m⟩² = 1.4. Summed over the polar modes, α is 2.75, and with a mean phonon of 53 meV the length √(ħ/2mω) is 7.3 Å. The polaron is bound by 150 meV, and its mass is 2.6. With the band's anisotropy, the coupling is taken to add to the polaron's mass as α = 4.06 would in a round band. By direction and band, the masses run from about 0.41 to 7.7 or more, so one mass stands for them only roughly. Another valley at a point near k = (0.5, 0.4, 0), 0.05 eV further from the gap, is left out. None of these numbers for the electrons counts as a value, since the crystal would distort.", "Holes, at a point near k = (0.5, 0.14, 0): the conductivity mass is 1.1, and α uses ⟨√m⟩² = 1.5. Summed over the polar modes, α is 2.67, and with a mean phonon of 57 meV the length √(ħ/2mω) is 6.6 Å. The polaron is bound by 157 meV, and its mass is 2.4. With the band's anisotropy, the coupling is taken to add to the polaron's mass as α = 3.55 would in a round band. By direction and band, the masses run from about 0.69 to 16 or more, so one mass stands for them only roughly. None of these numbers for the holes counts as a value, since the crystal would distort.", "The remaining notes are on the crystal's structure and ground state.", "The crystal lies 41 meV per atom above another structure of this formula, a measured one (COD 1530871) in space group P4_32_12, whose strongest bonds, judged by their lengths, form a three-dimensional network."]}, "run_times": {"this_property": ["r²SCAN+rVV10 finite-difference Γ-point phonons with their ground state (12 atoms, 48 k-points): 53 s on 16 vCPUs (AMD EPYC).", "r²SCAN DFPT permittivity and Born charges with their ground state (12 atoms, 48 k-points, further k-points of its own for the field's response): 22 s on 16 vCPUs (AMD EPYC).", "r²SCAN+rVV10 single point with band energies, 4 runs (12 atoms, 48 k-points): from 10 s (bands at 14 k-points) to 18 s (bands at 56 k-points) on 4 vCPUs (AMD EPYC), summing to 51 s.", "r²SCAN+rVV10 single point with band energies (12 atoms, 48 k-points, bands at 98 k-points): 11 s on 16 vCPUs (AMD EPYC).", "Together these used 26 vCPU-minutes."]}}